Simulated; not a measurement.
{"formula": "LaMg3In4", "space_group": "P4/mmm", "property": "optical response and colour of a metal", "method": {"name": "r²SCAN", "program": "dft", "known_error": "In our tests on 21 metals, its reflectance near 633 nm missed the measured one by 4 percentage points in the median, but by 19 to 28 in copper, TiN and AuAl₂, and in an earlier test by 38 in VN."}, "notes": ["The spectrum is that of independent particles, without local fields or spin–orbit coupling. The free electrons' damping isn't calculated, but taken as 0.1 eV. The transitions between bands are smeared by 0.1 eV, and their lifetimes, which would smooth peaks and dips, are left out.", "A reflectance is a flat surface's at normal incidence, and the colour is that of its mirror reflection in daylight. They and ε are means over polarisations. The film is free-standing and has that mean ε, and the sunlight is AM1.5G. The sphere is far smaller than the wavelength, and a value for a range is a mean over photon energy.", "r²SCAN misplaces the f levels of La, so the transitions from or to them are unreliable.", "The lowest plasmon is taken as the first energy at which ε₁ rises through zero with an ε₂ under 2, or under 5 if that zero is sharp. The strongest peak of energy loss can lie far higher. Over 8 eV ε₁ often grazes zero, so the plasmon can be many eV wide, and another zero could have counted. Its energy hasn't been tested against measurement."], "structure": {"cell": {"a": 4.86, "c": 8.385}, "sites": [["La", "1a", 0, 0, 0], ["Mg", "1b", 0, 0, 0.5], ["Mg", "1c", 0.5, 0.5, 0], ["Mg", "1d", 0.5, 0.5, 0.5], ["In", "4i", 0, 0.5, 0.272]], "relaxed_in": "r²SCAN", "starting_structure": "a calculated one from the Alexandria database"}, "values": {"unscreened_plasma_energy_of_free_electrons_eV": 4.75, "least_unscreened_plasma_energy_over_polarisations_eV": 4.65, "polarisation_of_plasmon_and_onset": "none, as they are those of the mean ε", "lowest_plasmon_eV": 11.61, "interband_onset_eV": null, "reflectance_percent": {"450 nm": 70, "550 nm": 73, "633 nm": 76, "650 nm": 76}, "permittivity_at_633_nm": {"ε1": -20, "ε2": 21}, "interband_ε2": {"0.5 eV": 107, "0.75 eV": 96, "1 eV": 74, "1.25 eV": 51, "1.5 eV": 36, "2 eV": 20, "3 eV": 10, "5 eV": 3.3}, "plasmonic_quality_−ε1/ε2_at_633_nm": 0.97, "colour_CIELAB": {"L*": 88, "a*": 1, "b*": 2, "C*": 3}, "sunlight_absorbed_by_an_opaque_piece_percent": 24, "daylight_through_a_10_nm_film_percent": 20, "width_of_hyperbolic_range_eV": 0.0, "absorption_of_a_small_sphere_in_water_um2_per_um3": {"400 to 700 nm": 12, "700 to 1350 nm": 2.4}, "mean_interband_ε2_from_800_to_2500_nm": 69}, "ground_state": {"method": "r²SCAN", "program": "dft", "energy_above_hull_meV_per_atom": 51, "magnetic_order": "none"}, "notes_on_the_results": {"notes": ["The free electrons' plasma energy is 4.75 eV (4.8 across c and 4.6 along c). With the transitions between bands, the lowest plasmon lies at 11.61 eV, where the mean ε₁ rises through zero and ε₂, with the free electrons' part, is 0.17.", "The mean ε₂ of the transitions between bands is already over 1 at 0.3 eV, the lowest energy that is looked at, so no onset is given. A clear window, in which it stays under 1 just above the plasmon, is looked for only where the plasmon lies under 5 eV.", "At 633 nm, depending on the polarisation, it reflects 76% across c and 74% along c, a contrast of 2 points.", "The absorption of a small sphere of it in water has no strong, clear peak between 0.5 and 5 eV, but rises to 90 μm² per μm³ by 5 eV. The sphere's plasmon needs ε₁ near −3.5 and a small ε₂.", "From 0.52 eV to 0.76 eV, ε₁ is negative for one polarisation and positive for another. But to count as hyperbolic it has to be larger in size than ε₂ in both, and no such range is 0.05 eV wide. Within that stretch it comes nearest at 0.63 eV, where ε is −62 + 100i across c and 37 + 104i along c."]}, "run_times": {"this_property": ["r²SCAN single point with independent-particle optics (8 atoms, 294 k-points, 147-point k-mesh for the optics, 116 bands, k·p interpolation between the k-points): 81 s on 4 vCPUs (AMD EPYC)."]}}